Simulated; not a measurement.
{"formula": "Rh2FeSn", "space_group": "Fm-3m", "property": "relaxed structure and formation energy", "method": {"name": "r²SCAN", "program": "dft", "known_error": "On magnetic metals in our tests, it missed measured formation enthalpies by 0.08 eV per atom and volumes by 2% on average. Its competing phases and elements may have used any of our builds. Put on one zero, their energies agreed within 0.13 meV per atom in nine of ten, but about one magnetic run in fifty ended in another state."}, "notes": ["A learned potential took the relaxation's first steps, and DFT finished it. No distortion of lower symmetry was looked for, except any that an order of spins or orbitals brings, so the crystal may be unstable against one.", "The values with spin–orbit coupling rest on a further run, with no atom moved and the spins started along c. All the others leave it out.", "The hull is built from a list of measured and predicted phases of these elements, in the same method. Most of those were relaxed by a learned potential and then loosely by DFT, which in a few left the potential's cell as it was.", "In our tests the cohesive energies of 22 transition metals missed by 0.4 eV per atom on average, and a compound carries its elements' errors in proportion.", "The states at the Fermi level are averaged over about 0.1 eV.", "The relaxed crystal is itself among the listed phases, one from the Materials Project.", "r²SCAN puts the magnetic metals Cr, Fe and Co too low in energy beside many of their compounds, so one that has been made can seem unstable, most of all where that element is among its competing phases. In our tests, the formation energies of CoSb, Co₂P, Zr₂Co, HfCo₂, FeGe, FeSi and Cr₃Si lay about 0.1 to 0.2 eV per atom above measured ones, but those of Pt's alloys with Cr or Fe (CrPt₃, FePt, FePt₃ and Fe₃Pt) lay about as far below. r²SCAN puts grey tin, the reference for Sn, about 0.1 eV per atom too far below white tin, the metal (against the real difference in Mehl et al., arXiv:2010.07168). So a metal's formation energy can be about 0.1 eV too high for each Sn atom, as our fit to measured intermetallics also finds, with a wide scatter. That changes its energy above the hull only where elemental Sn is a competing phase.", "r²SCAN can give a metal moments that are too large, or that the real one lacks, and can choose the wrong order."], "caution": "Some of these results are doubtful; see the notes after them.", "structure": {"cell": {"a": 6.215}, "sites": [["Rh", "8c", 0.25, 0.25, 0.25], ["Fe", "4a", 0, 0, 0], ["Sn", "4b", 0.5, 0.5, 0.5]], "relaxed_in": "r²SCAN", "before_relaxation": {"source": "a calculated one from the Materials Project", "space_group": "Fm-3m", "cell": {"a": 6.286}, "sites": [["Rh", "8c", 0.25, 0.25, 0.25], ["Fe", "4a", 0, 0, 0], ["Sn", "4b", 0.5, 0.5, 0.5]]}}, "values": {"formation_energy_eV_per_atom": -0.33, "energy_above_hull_meV_per_atom": 53, "cohesive_energy_eV_per_atom": 5.03, "band_gap_eV": 0.0, "states_at_fermi_level_per_eV_per_atom": 0.52, "unenhanced_sommerfeld_coefficient_mJ_per_K2_per_mol_of_atoms": 1.22, "density_g_per_cm3": 10.52, "volume_Å3_per_atom": 15.01, "magnetic_order": "antiferromagnetic", "kind_of_order_is_decided_in_this_method": true, "net_moment_μB_per_formula_unit": 0.0, "formation_energy_with_spin_orbit_eV_per_atom": -0.327, "band_gap_with_spin_orbit_eV": 0.0, "states_at_fermi_level_with_spin_orbit_per_eV_per_atom": 0.51, "dimensions_of_bonding": 3, "is_polar": false, "nearest_neighbours_Å": {"Rh–Fe": 2.69, "Rh–Sn": 2.69}, "neighbours": {"Rh": "4 Sn at 2.69 Å, 4 Fe at 2.69 Å and 6 Rh at 3.11 Å", "Fe": "8 Rh at 2.69 Å and 6 Sn at 3.11 Å", "Sn": "8 Rh at 2.69 Å and 6 Fe at 3.11 Å"}, "lowest_mixture_of_other_formulas": [{"formula": "FeRh", "space_group": "Pm-3m", "share_of_atoms": 0.5, "formation_energy_eV_per_atom": -0.235, "structure_is_from": "the Materials Project"}, {"formula": "RhSn", "space_group": "Pnma", "share_of_atoms": 0.5, "formation_energy_eV_per_atom": -0.488, "structure_is_by_analogy": true}], "energy_above_that_mixture_meV_per_atom": 32}, "measured": ["Measured on Rh2FeSn (tetragonally distorted Heusler, I4/mmm): saturation moment per atom 0.76 μB (from low-field study).", "Measured on FeSnRh2 (I4/mmm): saturation moment per atom 0.925 μB."], "notes_on_the_results": {"notes": ["In a separate calculation of its elastic constants at 0 K, a strain lowered the structure's energy, so it came out mechanically unstable. These values are for it undistorted.", "The formation energy is relative to fcc Rh, ferromagnetic bcc Fe and grey Sn.", "The crystal lies 53 meV per atom above another structure of this formula, one from the Materials Project in space group I4/mmm. That structure has a formation energy of −0.383 eV per atom and 14.9 Å³ per atom, and is listed with 4 atoms in its primitive cell. On its own mesh of k-points, that structure's gap is zero in r²SCAN. The Materials Project or the COD lists a sample in that space group.", "The RhSn in the mixture lies 27 meV per atom below a measured form, which is in space group P2_13 (COD 1538742).", "In its magnetic order, a distortion strains the crystal by up to 1.0% and shifts atoms by up to 0.04 Å, which is averaged out in the structure that is given."]}, "run_times": {"relaxation_and_ground_state": ["The learned potential PET-OMat, first guess at the structure, which DFT may not use (4 atoms): 11 s on 4 vCPUs (AMD EPYC).", "r²SCAN single point, 9 runs: from 5 s (4 atoms, 5×5×5 k-mesh, spin-polarised) to 22 s (8 atoms, 720 k-points, spin-polarised) on 4 vCPUs (Intel Xeon), summing to 99 s.", "r²SCAN single point, 5 runs (spin-polarised): from 10 s (16 atoms, 256 k-points, light settings) to 45 s (16 atoms, 1,024 k-points) on 16 vCPUs, summing to 1.9 min.", "r²SCAN relaxation (4 atoms, 9×9×9 k-mesh, spin-polarised, 5 steps): 13 s on 4 vCPUs (Intel Xeon).", "r²SCAN relaxation, 5 runs (spin-polarised): from 8 s (4 atoms, 15×15×15 k-mesh, 4 steps) to 22 s (16 atoms, 196 k-points, 7 steps) on 16 vCPUs (AMD EPYC), summing to 67 s.", "r²SCAN single point with band energies (8 atoms, 2,048 k-points, bands at 180 k-points, spin-polarised): 20 s on 16 vCPUs (AMD EPYC).", "r²SCAN single point with density of states (8 atoms, 196 k-points, 1,568-point k-mesh for the density of states, spin-polarised): 7 s on 16 vCPUs (AMD EPYC).", "r²SCAN+SOC single point with density of states (8 atoms, 196 k-points, 1,568-point k-mesh for the density of states): 58 s on 16 vCPUs (AMD EPYC).", "Together these used 79 vCPU-minutes."]}}